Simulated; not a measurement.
{"formula": "Cs3Er3US8", "space_group": "R-3m", "property": "magnetic ground state among collinear orders", "method": {"name": "r²SCAN+rVV10", "program": "Our DFT code, and our DFT code for spin–orbit coupling", "known_error": "On compounds of Ce, Yb and the actinides in our tests, it told rightly whether a magnet has a net moment or is an antiferromagnet in 29 of 41, and gave moments to 30 of 43 that have no magnetic order. Its competing phases and elements may have used any of our builds. Put on one zero, their energies agreed within 0.13 meV per atom in nine of ten, but about one magnetic run in fifty ended in another state."}, "notes": ["The moments are spins alone, and a site's is that within a sphere whose radius is about 0.4 of its atom's shortest bond.", "The values with spin–orbit coupling rest on a further run, with no atom moved and the spins started along c. All the others leave it out. A small change in an actinide's spin doesn't show that the coupling matters little.", "Er is calculated as trivalent, with its 4f electrons held in the core, so their moment and levels are left out. Its PAW file is pslibrary's, regenerated with an added f projector that was set by agreement with VASP.", "A partly filled 5f shell has several states in r²SCAN, and a calculation can end in one that is up to 0.1 eV per atom above the lowest, with another gap and another ranking of the magnetic orders.", "The moments on uranium are the spins alone, without the orbital moment, which opposes the spin and is usually as large or larger. The real moments on uranium, and their order, may be quite different, or they may vanish.", "The fillings of the 5f orbitals in these states weren't compared, so some of the difference between them may not be a coupling of the spins.", "r²SCAN puts the filled 5f levels of uranium too high and the empty ones too low, so the real gap may be much wider than r²SCAN's."], "caution": "Some of these results are doubtful; see the notes after them.", "values": {"magnetic_order_without_4f_moments": "antiferromagnetic", "kind_of_order_is_decided_in_this_method": true, "net_moment_without_4f_moments_μB_per_formula_unit": 0.0, "site_moments_without_4f_moments_μB": {"U": [1.89, -1.89]}, "with_spin_orbit": {"sizes_of_spin_moments_without_4f_moments_μB": {"U": 1.77}}, "without_it_on_the_same_k_points": {"sizes_of_spin_moments_without_4f_moments_μB": {"U": 1.89}}, "list_of_orders_from_another_structure_or_filling": [{"order": "the ground state's order (spins opposed in 2/3 of the U–U pairs at 7.97 Å and 2/3 at 9.34 Å)", "energy_meV_per_magnetic_atom": -92}, {"order": "spins opposed in 2/3 of the U–U pairs at 7.97 Å and 1/3 at 9.34 Å", "energy_meV_per_magnetic_atom": -92}, {"order": "parallel spins", "energy_meV_per_magnetic_atom": 0}, {"order": "spins opposed in none of the U–U pairs at 7.97 Å and all at 9.34 Å", "energy_meV_per_magnetic_atom": 0.1}]}, "structure": {"cell": {"a": 7.972, "c": 24.387}, "sites": [["Cs", "9d", 0.5, 0, 0.5], ["Er", "9e", 0.5, 0, 0], ["U", "3a", 0, 0, 0], ["S", "6c", 0, 0, 0.2739], ["S", "18h", 0.1664, 0.8336, 0.0599]], "relaxed_in": "r²SCAN+rVV10", "starting_structure": "a calculated one from the Alexandria database"}, "ground_state": {"method": "r²SCAN+rVV10", "program": "Our DFT code, and our DFT code for spin–orbit coupling", "energy_above_hull_meV_per_atom": 0}, "notes_on_the_results": {"notes": ["The earlier builds can't add it with PAW files that hold 4f electrons in the core. The runs started from the ground state's moments, but not from its filling of the f orbitals, and may have ended in another. The two runs' gaps are 0.85 eV with the coupling and 0.88 eV without it, and the gap that is given adds that change to the ground state's own. The run with the coupling was started afresh, and also from the state without it. They ended up to 4.1 meV per atom apart, and the lowest is given, though there may be lower states. That one has probably filled other f orbitals than the run without the coupling, so its changes include that. The spins' common axis was held where it started, and another may be lower in energy.", "By their coarse meshes of k-points, the list's energies can be several meV off.", "Spins are opposed in 2/3 of the U–U pairs at 7.97 Å and in 2/3 at 9.34 Å. The spins form alternating (012) layers, 6.0 Å apart. With its spins parallel, the net moment is 2.00 μB per formula unit, which counts the spin outside the spheres too.", "This is the lowest state found from seven collinear starts. The list's distances and energies, per U, are from rougher runs with fewer k-points, on the structure to which parallel spins first relaxed. With the two compared states relaxed and with the full k-points, this state lies 36 meV per U below parallel spins. The list leaves out the state without moments, which lies at +940. In the list, the states at 0 and +0.1 are metals.", "Parallel spins gain 53 meV per U on leaving the crystal's symmetry, under which the electrons share a degenerate level's orbitals equally. That comes from filling some of those orbitals rather than others, together with the distortion, and mostly from the filling if the atoms hardly move. The comparison of the orders allows for it.", "Spin–orbit coupling, which the search of orders leaves out, splits an f shell's levels by itself, so the real crystal may gain nothing by distorting.", "The list is from before parallel spins gained 53 meV per U, so its differences hold much of that gain, and aren't couplings of the spins."]}}